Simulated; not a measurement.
{"formula": "Sr7Y6SeF30", "space_group": "R-3", "property": "band gap under pressure", "method": {"name": "r²SCAN, from cells of slightly less and more volume with the shape and atoms relaxed, at 0 K", "program": "dft", "known_error": "In our tests of r²SCAN on nine mostly stiff crystals without moments, the gap's dE/d ln V was on average 1.0 eV from the measured one and its dE/dP 7 meV per GPa, though a soft crystal's error per GPa can be many times that."}, "notes": ["The remaining notes are on the crystal's structure and ground state.", "The gap of a halide in r²SCAN is typically 25 to 35% too narrow, by our tests."], "values": {"gap_slope_with_pressure_meV_per_GPa": 44.7, "gap_slope_with_log_volume_eV": -4.18, "least_direct_gap_slope_with_log_volume_eV": -4.18, "hydrostatic_bulk_modulus_GPa": 93.6}, "structure": {"cell": {"a": 14.469, "c": 9.849}, "sites": [["Sr", "3a", 0, 0, 0], ["Sr", "18f", 0.0108, 0.4353, 0.6722], ["Y", "18f", 0.0521, 0.8668, 0.3246], ["Se", "3b", 0, 0, 0.5], ["F", "18f", 0.0235, 0.4424, 0.9245], ["F", "18f", 0.0282, 0.4257, 0.422], ["F", "18f", 0.0394, 0.8996, 0.7528], ["F", "18f", 0.0511, 0.8651, 0.087], ["F", "18f", 0.0579, 0.2319, 0.5038]], "relaxed_in": "r²SCAN", "starting_structure": "a guess, made by putting other elements into another crystal's structure, and relaxing or resizing it with learned potentials"}, "ground_state": {"method": "r²SCAN", "program": "dft", "energy_above_hull_meV_per_atom": 0, "band_gap_eV": 5.58, "magnetic_order": "none"}, "notes_on_the_results": {"notes": ["With 2% less and more volume (steps of 0.02 in ln V), and the shape and atoms relaxed, the pressure changes by +1.96 and −1.78 GPa, which is a bulk modulus of 93.6 GPa. Each 1% of volume changes a by 0.32% and c by 0.36%.", "The r²SCAN gap changes by +84 meV when squeezed and by −83 meV when stretched, so dE/d ln V is −4.18 eV and dE/dP is 44.7 meV per GPa.", "The gap stays direct, so the least direct gap has nearly the same slope.", "The remaining notes are on the crystal's structure and ground state.", "The crystal's relaxation began in space group R3 with 44 atoms in the primitive cell, and ended within 0.03 Å of the higher symmetry of space group R-3."]}, "run_times": {"this_property": ["r²SCAN relaxation in a fixed cell, 5 runs (44 atoms, 80 k-points): from 34 s (1 step) to 3.6 min (5 steps) on 16 vCPUs, summing to 7.5 min.", "r²SCAN single point with band energies, 3 runs (44 atoms, 3×3×3 k-mesh, bands at 17 k-points): 17 to 69 s each on 16 vCPUs, summing to 2.1 min.", "Together these used 2.6 vCPU-hours."]}}